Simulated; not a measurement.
{"formula": "Sr3FeSn2O9", "space_group": "P-3m1", "property": "magnetic moments under pressure", "method": {"name": "r²SCAN+U (U = 2.5 eV on Fe), from cells of slightly less and more volume with the shape and atoms relaxed, at 0 K", "program": "dft", "known_error": "In our tests of r²SCAN on three strongly magnetic metals, the net moment's fall with pressure was within 12% of the measured one in two of them, but three times too small in YFe₂, and in 29 crystals whose d ln m/d ln V was 1 or more, another meta-GGA found no magnetic order in half, and typically differed by a factor of two in the rest."}, "notes": ["The values leave out spin–orbit coupling.", "The remaining notes are on the crystal's structure and ground state.", "r²SCAN+U can choose the wrong magnetic order, or give one to a crystal that really has none."], "caution": "Some of these results are doubtful; see the notes after them.", "structure": {"cell": {"a": 5.646, "c": 6.941}, "sites": [["Sr", "1a", 0, 0, 0], ["Sr", "2d", "1/3", "2/3", 0.3413], ["Fe", "1b", 0, 0, 0.5], ["Sn", "2d", "1/3", "2/3", 0.8294], ["O", "3e", 0.5, 0, 0], ["O", "6i", 0.163, 0.837, 0.6599]], "relaxed_in": "r²SCAN+U (U = 2.5 eV on Fe)", "starting_structure": "a calculated one from the Alexandria database"}, "values": {"log_moment_slope_with_log_volume": 0.37, "hydrostatic_bulk_modulus_GPa": 159}, "ground_state": {"method": "r²SCAN+U", "program": "dft", "energy_above_hull_meV_per_atom": 58, "magnetic_order": "ferromagnetic", "kind_of_order_is_decided_in_this_method": false}, "notes_on_the_results": {"notes": ["With 2% less and more volume (steps of 0.02 in ln V), and the shape and atoms relaxed, in the same magnetic order, the pressure changes by +3.33 and −3.03 GPa, which is a bulk modulus of 159 GPa. Each 1% of volume changes a by 0.33% and c by 0.35%.", "The integral of the spin density's size, which is 0.30 μB per atom, changes by −0.74% when squeezed and by +0.75% when stretched, so d ln m/d ln V is 0.37. The net moment doesn't change.", "Its elastic constants didn't settle whether the structure is mechanically stable, and these results are for it with its symmetry kept.", "The remaining notes are on the crystal's structure and ground state.", "The magnetic order is undecided, since the lowest states are too close to rank with confidence.", "The Fe ions lie on a symmetry axis and, by a rough count from the net moment, may have their d level partly filled, and no run started from a Jahn–Teller distortion that alternates from ion to ion. So r²SCAN+U could have missed a gap that needs such a distortion, or an order of the orbitals or charges.", "The ground state's Fermi level lies about 0.5 eV below a gap of about 1.6 eV, with 1 hole between them for every 15 atoms.", "The crystal comes out as a metal with its U, which suits insulators: a U favours moments, and an order of charges or orbitals that would open a gap can be missed."]}, "run_times": {"this_property": ["r²SCAN+U relaxation in a fixed cell, 5 runs (15 atoms, 525 k-points, spin-polarised): from 22 s (1 step) to 35 s (5 steps) on 16 vCPUs (AMD EPYC), summing to 2.4 min."]}}